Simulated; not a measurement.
{"formula": "AgCm3SnS7", "space_group": "P6_3", "property": "relaxed structure and formation energy", "method": {"name": "r²SCAN", "program": "dft", "known_error": "On compounds of Pa to Cm in our tests, with or without rVV10, it missed over 50 measured formation enthalpies by 0.07 to 0.08 eV per atom and 147 volumes by 2.2% on average."}, "notes": ["DFT took every step of the relaxation. No distortion of lower symmetry was looked for, except any that an order of spins or orbitals brings, so the crystal may be unstable against one.", "The values with spin–orbit coupling rest on a further run, with no atom moved and the spins started along c. All the others leave it out. With Pa to Cm we haven't tested the coupling's effect on the formation energy against measurement, and it can differ much between functionals and between programs.", "The hull is built from a list of measured and predicted phases of these elements, in the same method. Most of those were relaxed by a learned potential and then loosely by DFT, which in a few left the potential's cell as it was.", "In our tests the cohesive energies of 22 transition metals missed by 0.4 eV per atom on average, and a compound carries its elements' errors in proportion.", "In our tests the cohesive energies of Th to Cm missed by up to 1 eV per atom.", "The density takes Cm's mass number as 247.", "A label such as S1 counts that element's sites, in the structure's order.", "Our list of phases has no other structure of this formula, so none was compared.", "Nearly all the compounds of Cm from which the hull is built are copies of like elements' compounds, so a missing competing phase is likelier than usual.", "Curium has no stable isotope, so this crystal is radioactive.", "The gap in r²SCAN is typically 20 to 30% too narrow, by our tests.", "r²SCAN can choose the wrong magnetic order, or give one to a crystal that really has none."], "caution": "Some of these results are doubtful; see the notes after them.", "structure": {"cell": {"a": 10.022, "c": 6.219}, "sites": [["Ag", "2a", 0, 0, 0], ["Cm", "6c", 0.1473, 0.3618, 0.1796], ["Sn", "2b", "1/3", "2/3", 0.7472], ["S", "2b", "1/3", "2/3", 0.3645], ["S", "6c", 0.0873, 0.5667, 0.923], ["S", "6c", 0.1176, 0.2727, 0.61]], "relaxed_in": "r²SCAN", "before_relaxation": {"source": "a guess, made by putting other elements into another crystal's structure, with its cell estimated from like compounds, by learned potentials and a fit to DFT's volumes", "space_group": "P6_3", "cell": {"a": 10.213, "c": 5.932}, "sites": [["Ag", "2a", 0, 0, 0], ["Cm", "6c", 0.1305, 0.3588, 0.0777], ["Sn", "2b", "1/3", "2/3", 0.6545], ["S", "2b", "1/3", "2/3", 0.2571], ["S", "6c", 0.0908, 0.5786, 0.8322], ["S", "6c", 0.1046, 0.2713, 0.5426]]}}, "values": {"formation_energy_eV_per_atom": -1.553, "energy_above_hull_meV_per_atom": 6, "cohesive_energy_eV_per_atom": 4.73, "band_gap_eV": 1.95, "gap_is_direct": false, "least_direct_gap_eV": 1.99, "density_g_per_cm3": 7.32, "volume_Å3_per_atom": 22.54, "magnetic_order": "ferrimagnetic", "kind_of_order_is_decided_in_this_method": false, "net_moment_μB_per_formula_unit": 7.0, "formation_energy_with_spin_orbit_eV_per_atom": -1.533, "band_gap_with_spin_orbit_eV": 1.91, "dimensions_of_bonding": 3, "is_polar": true, "nearest_neighbours_Å": {"Sn–S": 2.38, "Ag–S": 2.47, "Cm–S": 2.79}, "neighbours": {"Ag": "6 S (3 at 2.47 and 3 at 3.39 Å), 2 Ag at 3.11 Å and 3 Cm at 3.35 Å", "Cm": "8 S (7 at 2.79 to 3.16 and 1 at 3.63 Å) and 1 Ag at 3.35 Å [1 more S at 4.05 Å]", "Sn": "4 S (1 at 2.38 and 3 at 2.41 Å) [SnS₄ tetrahedron, angles 101 to 117°]", "S1": "1 Sn at 2.38 Å and 3 Cm at 2.90 Å", "S2": "1 Sn at 2.41 Å and 3 Cm (1 at 2.89, 1 at 2.95 and 1 at 3.16 Å)", "S3": "2 Ag at 2.47 and 3.39 Å and 4 Cm (3 at 2.79 to 2.94 and 1 at 3.63 Å)"}, "shortest_distances_of_other_pairs_Å": {"Cm–Sn": 3.79}, "lowest_mixture_of_other_formulas": [{"formula": "Cm2SnS5", "space_group": "Pbam", "share_of_atoms": 0.667, "formation_energy_eV_per_atom": -1.606, "structure_is_by_analogy": true}, {"formula": "AgCmS2", "space_group": "P4_12_12", "share_of_atoms": 0.333, "formation_energy_eV_per_atom": -1.468, "structure_is_by_analogy": true}], "energy_above_that_mixture_meV_per_atom": 6}, "notes_on_the_results": {"notes": ["The crystal's relaxation moved far from the starting structure.", "Through its 6 S, Ag shares faces with 2 Ag and 6 Cm, and corners with 6 Cm. Through its 8 S, Cm shares faces with 2 Ag and 2 Cm, edges with 4 Cm and 1 Sn, and corners with 2 Ag, 6 Cm and 2 Sn. Through its 4 S, Sn shares edges with 3 Cm, and corners with 6 Cm.", "The formation energy is relative to fcc Ag, antiferromagnetic distorted double hcp Cm, grey Sn and orthorhombic S₈.", "The relaxed crystal is itself among the listed phases, one built by analogy with a form of La₃AgSnS₇.", "The magnetic order is undecided, since the lowest states are too close to rank with confidence.", "The gap depends on the order: in r²SCAN and on the same k-points, another state, with opposed spins and no net moment, has a gap that is 0.06 eV wider.", "The band gap runs from the top of the valence bands at a point near k = (0, 0, 0.38) in the majority spin to the bottom of the conduction bands at a point near k = (0, 0, 0.36) in the other. At their nearest, the two edges' k-points lie 0.02 Å⁻¹ apart. The least direct gap within one spin lies at a point near k = (0, 0, 0.36). Here k is in the reciprocal axes of the conventional cell."]}, "run_times": {"relaxation_and_ground_state": ["r²SCAN single point, 4 runs (24 atoms, spin-polarised): from 1.8 min (16 k-points, light settings) to 6.8 min (36 k-points) on 4 vCPUs (Intel Xeon), summing to 14 min.", "r²SCAN single point, 14 runs (spin-polarised): from 15 s (24 atoms, 16 k-points, light settings) to 5.3 min (24 atoms, 96 k-points) on 16 vCPUs, summing to 21 min.", "r²SCAN relaxation (24 atoms, 36 k-points, spin-polarised, 13 steps): 11 min on 16 vCPUs (Intel Xeon).", "r²SCAN single point with band energies, 3 runs (24 atoms, spin-polarised): from 2.0 min (16 k-points, bands at 16 k-points) to 7.3 min (96 k-points, bands at 61 k-points) on 16 vCPUs (Intel Xeon), summing to 16 min.", "r²SCAN+SOC single point with band energies (24 atoms, 16 k-points, bands at 16 k-points): 20 min on 16 vCPUs (Intel Xeon).", "Together these used 19 vCPU-hours."]}}